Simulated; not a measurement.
{"formula": "FePt2", "space_group": "I4/mmm", "property": "Bader charges", "method": {"name": "r²SCAN, with Bader's analysis of the density", "program": "our DFT code", "known_error": "In our tests on over 100 crystals, our DFT code's and VASP's mean charges of an element differed by 0.01 e in the median, and by about 0.3 e at most, in perchlorates, where our DFT code's match a calculation with all the electrons."}, "notes": ["A Bader charge is not an oxidation state: in a salt it's usually smaller, and in an alloy it also counts how the atoms share the space.", "Our own script averages the atoms' charges, and gives any maximum of the density on a bond between two like atoms of a non-metal or metalloid to those atoms.", "Electrons between the atoms, as in an electride, count as an atom's unless the density has a maximum there.", "The values leave out spin–orbit coupling.", "The remaining notes are on the crystal's structure and ground state.", "r²SCAN puts the magnetic metals Cr, Fe and Co too low in energy beside many of their compounds, so one that has been made can seem unstable, most of all where that element is among its competing phases.", "r²SCAN can give a metal moments that are too large, or that the real one lacks, and can choose the wrong order."], "structure": {"cell": {"a": 2.746, "c": 11.44}, "sites": [["Fe", "2a", 0, 0, 0], ["Pt", "4e", 0, 0, 0.3424]], "relaxed_in": "r²SCAN", "starting_structure": "a calculated one from the Alexandria database"}, "values": {"mean_charges_e": {"Fe": 0.86, "Pt": -0.43}, "mean_basin_volumes_Å3": {"Fe": 9.6, "Pt": 16.7}}, "ground_state": {"method": "r²SCAN", "program": "our DFT code", "energy_above_hull_meV_per_atom": 4, "magnetic_order": "ferromagnetic"}, "run_times": {"this_property": ["Our DFT code, r²SCAN single point with Bader charges (3 atoms, 4,608 k-points, spin-polarised): 38 s on 4 vCPUs (AMD EPYC)."]}}